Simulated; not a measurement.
{"formula": "NiV2(PO4)3", "space_group": "P-1", "property": "band gap and magnetic moments under pressure", "method": {"name": "r²SCAN+U (U = 2.4 eV on Ni and 1 eV on V), from cells of slightly less and more volume with the shape and atoms relaxed, at 0 K", "program": "dft", "known_error": "In our tests of r²SCAN on nine mostly stiff crystals without moments, the gap's dE/d ln V was on average 1.0 eV from the measured one and its dE/dP 7 meV per GPa, though a soft crystal's error per GPa can be many times that, and those tests say nothing of a magnet's slopes."}, "notes": ["The remaining notes are on the crystal's structure and ground state.", "The crystal's structure is within 0.1 Å of space group R-3c.", "In our tests on oxides, the gap in r²SCAN with a U missed measured ones by 0.5 eV on average, and was about as often too wide as too narrow.", "r²SCAN+U can choose the wrong magnetic order, or give one to a crystal that really has none.", "With a U, an order of the d orbitals can distort a crystal far more than it really does."], "values": {"gap_slope_with_pressure_meV_per_GPa": -15.8, "gap_slope_with_log_volume_eV": 2.36, "least_direct_gap_slope_with_log_volume_eV": 2.36, "log_moment_slope_with_log_volume": 0.1, "hydrostatic_bulk_modulus_GPa": 149}, "structure": {"cell": {"a": 8.34, "b": 8.362, "c": 8.396, "alpha": 61.01, "beta": 61.29, "gamma": 61.26}, "sites": [["Ni", "1a", 0, 0, 0], ["Ni", "1h", 0.5, 0.5, 0.5], ["V", "2i", 0.1426, 0.1386, 0.14], ["V", "2i", 0.3566, 0.3573, 0.357], ["P", "2i", 0.044, 0.7493, 0.4569], ["P", "2i", 0.25, 0.543, 0.9564], ["P", "2i", 0.4563, 0.0433, 0.7485], ["O", "2i", 0.0073, 0.8122, 0.6139], ["O", "2i", 0.0542, 0.9083, 0.2579], ["O", "2i", 0.0914, 0.7414, 0.9465], ["O", "2i", 0.1162, 0.3228, 0.4987], ["O", "2i", 0.1858, 0.3851, 0.9916], ["O", "2i", 0.2445, 0.5873, 0.4364], ["O", "2i", 0.2583, 0.0523, 0.9054], ["O", "2i", 0.3219, 0.4961, 0.1165], ["O", "2i", 0.387, 0.9935, 0.1842], ["O", "2i", 0.4126, 0.5615, 0.7577], ["O", "2i", 0.4404, 0.2429, 0.5857], ["O", "2i", 0.4956, 0.1168, 0.3236]], "relaxed_in": "r²SCAN+U (U = 2.4 eV on Ni and 1 eV on V)", "starting_structure": "a calculated one from the Materials Project"}, "ground_state": {"method": "r²SCAN+U", "program": "dft", "energy_above_hull_meV_per_atom": 20, "band_gap_eV": 0.22, "magnetic_order": "ferrimagnetic"}, "notes_on_the_results": {"notes": ["With 1% less and more volume (steps of 0.01 in ln V), and the shape and atoms relaxed, in the same magnetic order, the pressure changes by +1.53 and −1.46 GPa, which is a bulk modulus of 149 GPa. Each 1% of volume changes a by 0.36%, b by 0.38% and c by 0.41%, and the angles too.", "The r²SCAN+U gap changes by −24 meV when squeezed and by +23 meV when stretched, so dE/d ln V is 2.36 eV and dE/dP is −15.8 meV per GPa.", "The gap stays direct, so the least direct gap has nearly the same slope.", "The integral of the spin density's size, which is 0.29 μB per atom, changes by −0.10% when squeezed and by +0.10% when stretched, so d ln m/d ln V is 0.10. The net moment doesn't change.", "The remaining notes are on the crystal's structure and ground state.", "The crystal's relaxation began in space group R-3c with 36 atoms in the primitive cell, and didn't keep that symmetry."]}, "run_times": {"this_property": ["r²SCAN+U relaxation in a fixed cell, 9 runs (36 atoms, 5×5×5 k-mesh, spin-polarised): from 4.7 min (4 steps) to 12 min (8 steps) on 16 vCPUs (Intel Xeon), summing to 75 min.", "r²SCAN+U single point with band energies, 3 runs (36 atoms, 5×5×5 k-mesh, bands at 230 k-points, spin-polarised): 3.0 to 4.3 min each on 16 vCPUs, summing to 11 min.", "Together these used 23 vCPU-hours."]}}